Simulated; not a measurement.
{"material": "amorphous Sn₆₄Ga₂₇Mg₉ oxide", "nominal_atomic_percent": {"Ga": 9.73, "Mg": 3.24, "O": 63.96, "Sn": 23.06}, "how_its_cells_were_made": "The learned potential PET-MAD-S 1.6 cooled 6 melts of about 101 atoms (starting temperature 3400 to 4000 K) at 75 to 89 K/ps, with its pressure corrected to DFT's, to 45% of their starting temperature, and then to 300 K in a few ps. VASP, in r²SCAN+rVV10 without spin, then relaxed each glass's atoms and volume at 0 K. Springs kept the hot anions from pairing. So fast a quench leaves more disorder than a real glass has, and the composition may really crystallise or unmix.", "cell": "Number 2 of 6. One cell's values scatter about the glass's.", "atoms_in_the_cell": {"Ga": 10, "Mg": 3, "O": 64, "Sn": 23}, "structure": {"method": "A learned potential's quench, last relaxed in r²SCAN+rVV10 by our DFT code.", "cubic_cell_side_angstrom": 10.723, "positions_angstrom": {"Ga": [[2.31, 6.36, 4.26], [0.73, 4.62, 9.83], [8.22, 5.72, 3.83], [1.88, 2.37, 8.38], [8.79, 3.41, 5.99], [0.14, 1.13, 1.09], [9.74, 8.55, 0.95], [1.21, 9.12, 2.79], [0.28, 5.82, 1.65], [4.85, 1.94, 7.74]], "Mg": [[0.25, 5.54, 6.82], [6.88, 8.63, 5.44], [0.8, 0.21, 5.69]], "O": [[5.14, 9.14, 2.72], [5.86, 4.86, 7.73], [0.83, 6.76, 5.33], [8.41, 4.22, 7.87], [3.23, 5.26, 5.7], [5.03, 3.03, 9.51], [6.05, 7.98, 0.78], [0.19, 8.51, 10.06], [5.82, 10.47, 10.65], [2.98, 0.82, 0.36], [10.29, 4.34, 0.54], [10.71, 10.15, 1.7], [7.29, 4.55, 0.04], [10.48, 1.42, 4.3], [7.16, 0.43, 3.06], [0.27, 3.46, 8.4], [6.71, 1.76, 7.94], [9.17, 6.73, 0.9], [4.95, 5.72, 0.69], [9.4, 1.9, 6.89], [4.56, 1.11, 3.23], [2.34, 10.64, 2.88], [7.75, 4.85, 5.4], [8.51, 9.11, 2.45], [6.92, 5.9, 2.5], [3.27, 3.05, 7.38], [4.04, 6.05, 3.15], [1.1, 2.45, 1.93], [5.18, 9.63, 5.5], [2.69, 10.41, 5.67], [9.32, 4.38, 2.97], [1.09, 0.91, 7.64], [0.43, 7.65, 2.0], [9.37, 6.81, 7.0], [8.45, 10.0, 5.26], [8.33, 2.43, 10.12], [7.02, 9.56, 7.37], [4.85, 8.77, 8.81], [2.32, 2.65, 4.15], [9.23, 1.61, 1.83], [8.17, 9.31, 10.7], [10.51, 4.03, 5.54], [1.25, 5.13, 3.14], [3.97, 0.46, 8.32], [0.12, 9.35, 6.83], [3.91, 3.46, 1.5], [4.95, 1.83, 5.83], [0.07, 9.49, 4.24], [0.88, 6.04, 8.61], [2.32, 9.24, 8.81], [2.2, 3.36, 9.94], [6.76, 3.11, 2.28], [7.71, 2.0, 5.22], [8.41, 7.41, 4.53], [3.24, 7.69, 6.67], [9.12, 0.01, 8.54], [3.58, 6.03, 9.04], [1.79, 5.81, 0.35], [0.35, 1.0, 10.03], [5.21, 3.78, 4.23], [3.15, 8.39, 0.43], [7.26, 7.01, 9.13], [6.08, 7.07, 6.38], [2.75, 8.14, 3.47]], "Sn": [[5.33, 4.62, 2.43], [3.79, 4.43, 10.36], [7.58, 6.0, 7.18], [9.75, 1.94, 8.83], [4.4, 6.21, 7.18], [6.81, 9.77, 1.59], [10.05, 8.08, 5.52], [4.26, 7.53, 1.85], [9.22, 0.04, 3.45], [6.82, 9.03, 9.25], [8.55, 3.4, 1.27], [3.83, 9.52, 7.09], [0.33, 9.97, 8.69], [3.85, 10.02, 4.07], [7.3, 6.48, 0.42], [3.65, 3.31, 5.41], [6.92, 3.5, 9.04], [6.21, 1.98, 3.97], [7.96, 0.5, 6.79], [1.94, 7.35, 9.7], [2.98, 1.75, 2.13], [0.4, 3.33, 3.75], [3.87, 10.11, 10.12]]}}, "density": {"method": "The volume that VASP's r²SCAN+rVV10 gave after the learned potential's quench.", "known_error": "It was 4% from the measured density (root mean square) in 45 oxide glasses and dense films.", "g_per_cm3": 6.09}, "thermal_conductivity": {"method": "Calculated by the harmonic theory of Allen and Feldman, in r²SCAN+rVV10 without spin, by our plane-wave PAW DFT code. That relaxed the cell's atoms again at its volume, to 0.003 eV/Å, and found its force constants by perturbation theory, at 500 eV and Γ. They were interpolated to 4×4×4 wavevectors, with the long-ranged forces of the Born charges. A mode's diffusivity sums its couplings to the others by the heat flux, and we gave that sum's delta function a Gaussian's standard deviation of 1.1 meV, which is four spacings of the lower half of the modes. The modes have Bose–Einstein statistics, and the structure is frozen at every temperature. Anharmonicity, the long free paths of sound waves, any electrons' heat and a film's interfaces are left out.", "known_error": "It usually reads low, and it failed its check on films. For about 55 bulk oxide glasses at room temperature, it gave a median 0.8 of the measured value, and 0.65 to 1.1 for eight in ten. About a quarter of those were measured as diffusivities, which we multiplied by our own heat capacities. For 19 oxide and nitride films the median was 0.8 too, but that range was 0.5 to 1.6, and it predicted the changes between one laboratory's films no better than assuming none. In–Zn and In–Ga–Zn oxides read 0.45 to 0.75, and no oxide of Hf or Zr could be checked. Other temperatures are nearly unchecked, and the cold values can be much lower still, as Si₃N₄'s was at 100 K.", "at_300_k_w_per_m_k": 0.852, "along_x_y_and_z_at_300_k_w_per_m_k": [0.839, 0.877, 0.839], "by_temperature_w_per_m_k": {"100 K": 0.442, "150 K": 0.602, "200 K": 0.715, "250 K": 0.795, "300 K": 0.852, "400 K": 0.921, "500 K": 0.96, "600 K": 0.983}}, "dielectric_response": {"method": "Perturbation theory in r²SCAN+rVV10 by our DFT code, on a shifted 2×2×2 mesh, with the ions' part from the harmonic modes at Γ. One soft mode can dominate that part in a cell.", "known_error": "These weren't themselves checked against measurements. In 356 oxide cells both constants were a median 2% above those of a method in VASP, whose static constant erred by about 25% against measured oxides. That one was 1.6 to 1.8 times too high for five of nine films with much La or Zr, and only 0.4 to 0.6 of the four highest measured constants, those of Nb₂O₅, SrTa₂O₆, LaLuO₃ and a bismuth borate.", "electronic_dielectric_constant": 4.02, "static_dielectric_constant": 12.7, "mean_born_charges_e": {"Ga": 3.11, "Mg": 2.21, "O": -2.05, "Sn": 4.05}}, "run_times": ["r²SCAN+rVV10 relaxation, perturbation theory with a field and Allen–Feldman sums in our DFT code (100 atoms): 596 s on 16 vCPUs (AMD EPYC)."]}